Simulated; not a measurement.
{"formula": "Eu2FeVO6", "space_group": "P2_1/c", "property": "relaxed structure and formation energy", "method": {"name": "r²SCAN+U (U = 2.5 eV on Fe and 1 eV on V)", "program": "dft", "known_error": "On oxides and halides with a U in our tests, it missed measured formation enthalpies by 0.03 eV per atom and volumes by 1% on average. Its competing phases and elements may have used any of our builds. Put on one zero, their energies agreed within 0.13 meV per atom in nine of ten, but about one magnetic run in fifty ended in another state."}, "notes": ["A learned potential took the relaxation's first steps, and DFT finished it. No distortion of lower symmetry was looked for, except any that an order of spins or orbitals brings, so the crystal may be unstable against one.", "The hull is built from a list of measured and predicted phases of these elements, in the same method. Most of those were relaxed by a learned potential and then loosely by DFT, which in a few left the potential's cell as it was.", "The energies of the metals with a U, and of O₂, F₂ and Cl₂, each have a shift that is fitted to measured formation enthalpies.", "A label such as O1 counts that element's sites, in the structure's order.", "Our list of phases has no other structure of this formula, so none was compared.", "r²SCAN can make the volume of a compound of divalent Eu 5% too small. It also binds trivalent Eu too weakly, by about 0.6 eV for each Eu atom beyond its usual error, in our test against measurement.", "r²SCAN+U can choose the wrong magnetic order, or give one to a crystal that really has none."], "caution": "Some of these results are doubtful; see the notes after them.", "structure": {"cell": {"a": 5.459, "b": 5.535, "c": 9.41, "beta": 125.67}, "sites": [["Eu", "4e", 0.2579, 0.0387, 0.7497], ["Fe", "2a", 0, 0, 0], ["V", "2d", 0.5, 0, 0.5], ["O", "4e", 0.1882, 0.0162, 0.2596], ["O", "4e", 0.2515, 0.7066, 0.0383], ["O", "4e", 0.3316, 0.2133, 0.0379]], "relaxed_in": "r²SCAN+U (U = 2.5 eV on Fe and 1 eV on V)", "before_relaxation": {"source": "a guess, made by putting other elements into another crystal's structure, and relaxing or resizing it with learned potentials", "space_group": "P2_1/c", "cell": {"a": 5.358, "b": 5.518, "c": 9.322, "beta": 124.84}, "sites": [["Eu", "4e", 0.2572, 0.0425, 0.7494], ["Fe", "2a", 0, 0, 0], ["V", "2d", 0.5, 0, 0.5], ["O", "4e", 0.1874, 0.0151, 0.2546], ["O", "4e", 0.2468, 0.7045, 0.0344], ["O", "4e", 0.3302, 0.2116, 0.0364]]}}, "values": {"formation_energy_eV_per_atom": -2.799, "energy_above_hull_meV_per_atom": 0, "band_gap_eV": 0.0, "states_at_fermi_level_per_eV_per_atom": 0.97, "unenhanced_sommerfeld_coefficient_mJ_per_K2_per_mol_of_atoms": 2.28, "density_g_per_cm3": 7.29, "volume_Å3_per_atom": 11.55, "magnetic_order": "ferrimagnetic", "kind_of_order_is_decided_in_this_method": true, "net_moment_μB_per_formula_unit": 9.0, "dimensions_of_bonding": 3, "is_polar": false, "nearest_neighbours_Å": {"V–O": 1.88, "Fe–O": 2.01, "Eu–O": 2.39}, "neighbours": {"Eu": "10 O (8 at 2.39 to 2.68 and 2 at 3.09 to 3.10 Å) [2 more O at 3.28 to 3.30 Å]", "Fe": "6 O (2 at 2.01, 2 at 2.02 and 2 at 2.03 Å) [FeO₆ octahedron]", "V": "6 O (2 at 1.88, 2 at 1.96 and 2 at 1.97 Å) [VO₆ octahedron]", "O1": "1 V at 1.88 Å, 1 Fe at 2.03 Å (V–O–Fe 156°) and 4 Eu (2 at 2.40 to 2.50 and 2 at 3.09 to 3.10 Å)", "O2": "1 V at 1.96 Å, 1 Fe at 2.02 Å (V–O–Fe 155°) and 3 Eu (1 at 2.39, 1 at 2.63 and 1 at 2.67 Å)", "O3": "1 V at 1.97 Å, 1 Fe at 2.01 Å (V–O–Fe 155°) and 3 Eu (1 at 2.40, 1 at 2.64 and 1 at 2.68 Å)"}, "shortest_distances_of_other_pairs_Å": {"Eu–Fe": 3.19, "Eu–V": 3.19, "Fe–V": 3.82, "Eu–Eu": 3.82}, "lowest_mixture_of_other_formulas": [{"formula": "Eu2VO5", "space_group": "C2/c", "share_of_atoms": 0.8, "formation_energy_eV_per_atom": -3.116, "structure_is_by_analogy": true}, {"formula": "Fe3O4", "space_group": "Imma", "share_of_atoms": 0.175, "formation_energy_eV_per_atom": -1.65, "structure_is_from": "the Materials Project"}, {"formula": "Fe", "share_of_atoms": 0.025}], "energy_above_that_mixture_meV_per_atom": -17}, "notes_on_the_results": {"notes": ["One compound that might be among its lowest competing phases, EuFe₅O₇ (structure by analogy, space group Cmcm, with 26 atoms in its primitive cell), went uncalculated, so the energy above the hull may be too low.", "The states at the Fermi level are averaged over about 0.1 eV. Its bands overlap so little that this average may be what gives it most of them, so they and the Sommerfeld coefficient are only rough.", "Through its 10 O, Eu shares faces with 2 Eu, 2 Fe and 2 V, edges with 4 Eu, 2 Fe and 2 V, and corners with 8 Eu. Through its 6 O, Fe shares faces with 4 Eu, edges with 4 Eu, and corners with 6 V. Through its 6 O, V shares faces with 4 Eu, edges with 4 Eu, and corners with 6 Fe.", "The formation energy is relative to distorted bcc Eu (antiferromagnetic in r²SCAN), Fe's fitted energy, V's fitted energy and O₂'s fitted energy.", "The relaxed crystal is itself among the listed phases, one built by analogy with a form of Sm₂FeVO₆.", "The lowest calculated mixture of competing phases rests on the fitted energy of Fe, with which that metal's compounds are usually off by 0.1 eV for each of its atoms, and seldom by over 0.3. Alloys and other metal-rich compounds of Fe are left out in r²SCAN+U, and one of them might lower the mixture.", "Its Eu has a moment of about 6 μB, which marks it as trivalent, or nearly so. The real trivalent ion has no moment in its ground state, since its orbital moment, which is left out here, cancels its spin. r²SCAN+U also puts its one empty majority-spin 4f level at or just above the Fermi level, which closes any real gap or makes it far too narrow.", "Occupations of the d shells' natural orbitals, out of 1 for each spin, with U = 2.5 eV on Fe and 1 eV on V: Fe, majority 1.00 × 3, 0.99 × 2 and minority 0.25, 0.23, 0.13, 0.11 × 2; V, majority 0.93, 0.34, 0.29, 0.27, 0.25 and minority 0.32, 0.30, 0.17 × 2, 0.12.", "The electrons with a U may settle in several states, and this is the lowest that a search found in this cell.", "Any gap is under 0.05 eV, as the valence and conduction bands touch or nearly do. r²SCAN puts europium's filled 4f states too high, which often closes a gap, and then makes its magnetic order unreliable. In that functional the crystal's electrons nearly fill whole bands, so the real one may well be a semiconductor."]}, "run_times": {"relaxation_and_ground_state": ["The learned potential PET-OMat, first guess at the structure, which DFT may not use (20 atoms): 8 s on 4 vCPUs (AMD EPYC).", "r²SCAN+U single point, 5 runs (20 atoms, spin-polarised): from 23 s (24 k-points, light settings) to 64 s (36 k-points) on 4 vCPUs (Intel Xeon), summing to 3.5 min.", "r²SCAN+U single point, 52 runs (spin-polarised): from 13 s (20 atoms, 90 k-points, light settings) to 1.9 min (20 atoms, 392 k-points) on 16 vCPUs, summing to 40 min.", "r²SCAN+U search for the lowest filling of the orbitals, 2 runs (20 atoms, 12 k-points, spin-polarised, light settings): 59 s to 7.9 min each on 4 vCPUs (Intel Xeon).", "r²SCAN+U relaxation, 2 runs (20 atoms, spin-polarised): 1.8 min (168 k-points, 6 steps) and 2.1 min (200 k-points, 7 steps) on 16 vCPUs (Intel Xeon).", "r²SCAN+U single point with band energies, 2 runs (20 atoms, 392 k-points, spin-polarised): 58 s (bands at 10 k-points) and 87 s (bands at 260 k-points) on 16 vCPUs (Intel Xeon).", "Together these used 13 vCPU-hours."]}}